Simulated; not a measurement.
{"material": "amorphous Lu₁O₁.₂₉N₀.₁₄ on GaN", "family": "amorphous insulators on GaN and silicon carbide", "design": {"channel": "GaN", "host": "Lu", "guest": null, "share": 0.3, "nitrogen": 0.1}, "what": "one periodic stack of amorphous Lu₁O₁.₂₉N₀.₁₄ and GaN(0001), with two interfaces", "formula": "Ga120Lu43H18N127O63", "method": "Quenched from the melt with the learned potential PET-MAD, and partly relaxed in r²SCAN with the channel's inner planes held. The barriers use this stack's line-up, HSE06 edges for the channel, and dielectric-dependent PBE0 edges for the vibrating glass. The channel is two mirrored halves, whose backs are capped with hydrogen and face each other across a gap.", "check_against_measurements": {"summary": "Barriers for holes were compared with 18 photoemission values from three groups, mostly of simple oxides on GaN. A change of insulator within one group's values was 0.63 eV off, against 1.03 eV for predicting no change, but among the metal oxides alone it was hardly better than predicting no change. Barriers for electrons failed the same check (1.6 eV off, no better than no change), and oxynitrides, the interface's own dipole and the other properties are unchecked.", "properties": {"barrier for holes": {"bar": "missed, with an error in a change of 0.63 eV, where 0.5 was allowed and predicting no change gives 1.03", "least_change_taken_as_resolved": "0.65 eV"}}, "failed": {"barrier for electrons": "an error in a change of 1.63 eV, against a bar of 0.50 and 1.60 for predicting no change"}}, "known_limit": "Against 12 measured cases on GaN and SiC, ten of this method's conduction edges were within about 0.8 eV, as often high as low. MgO's was about 3 eV too low, and that of an oxide of Al and Ti 1.5 eV too high. So a change in the barrier for electrons between insulators was no better than predicting none.", "caveats": ["By our own rule, a cell is partly crystallised if its cations' strongest Bragg peak is over half a perfect crystal's. Glassy ones have 0.15 to 0.4 of it, and some lie between.", "The hybrid's gaps of these glasses can miss those of real films by about 2 eV either way. Silica's is 9.9 eV against a measured 8.9 (Afanas'ev and Stesmans, 2000), and MgO's barriers on GaN are 2.3 eV for holes and 0.1 for electrons, against a measured 1.2 and 2.8 (Supardan and colleagues, 2019)."], "quench_ps": 13.8, "partly_crystallised": false, "strongest_bragg_peak_of_the_cations": 0.342, "barriers_ev": {"electrons": 0.77, "holes": 0.252}, "r2scan_gap_at_one_k_point_ev": 1.675, "largest_force_left_ev_angstrom": 0.055, "structure_from_learned_potential": {"lattice_angstrom": [[9.567, 5.524, 0.0], [-9.567, 5.524, 0.0], [0.0, 0.0, 45.183]], "sites_fractional": [["Ga", 0.9868, 0.4913, 0.6187], ["Ga", 0.1631, 0.825, 0.621], ["Ga", 0.9997, 0.0155, 0.6208], ["Ga", 0.1756, 0.3522, 0.6207], ["Ga", 0.3412, 0.6773, 0.6193], ["Ga", 0.3169, 0.1583, 0.6194], ["Ga", 0.5072, 0.4995, 0.6247], ["Ga", 0.658, 0.8362, 0.6246], ["Ga", 0.5061, 0.0211, 0.6229], ["Ga", 0.6698, 0.3435, 0.6204], ["Ga", 0.8369, 0.6856, 0.6228], ["Ga", 0.8344, 0.1664, 0.6115], ["N", 0.1623, 0.6579, 0.6065], ["N", 0.3279, 0.9965, 0.6072], ["N", 0.164, 0.1787, 0.6059], ["N", 0.3463, 0.5108, 0.6068], ["N", 0.5017, 0.8491, 0.6069], ["N", 0.4942, 0.3269, 0.6078], ["N", 0.6656, 0.6722, 0.6082], ["N", 0.826, 0.9956, 0.6056], ["N", 0.6742, 0.1802, 0.6051], ["N", 0.8329, 0.514, 0.6069], ["N", 0.0053, 0.8467, 0.608], ["N", 0.0023, 0.3341, 0.6049], ["Ga", 0.1667, 0.6658, 0.5632], ["Ga", 0.3328, 0.999, 0.5638], ["Ga", 0.1662, 0.1682, 0.563], ["Ga", 0.3364, 0.5017, 0.5637], ["Ga", 0.5014, 0.836, 0.564], ["Ga", 0.4989, 0.3331, 0.564], ["Ga", 0.666, 0.6671, 0.5647], ["Ga", 0.8318, 0.9963, 0.5624], ["Ga", 0.6652, 0.1677, 0.562], ["Ga", 0.833, 0.5024, 0.5634], ["Ga", 0.0006, 0.8346, 0.5641], ["Ga", 0.0025, 0.335, 0.5617], ["N", 0.0, 0.5, 0.5493], ["N", 0.1667, 0.8333, 0.5493], ["N", 0.0, 0.0, 0.5493], ["N", 0.1667, 0.3333, 0.5493], ["N", 0.3333, 0.6667, 0.5493], ["N", 0.3333, 0.1667, 0.5493], ["N", 0.5, 0.5, 0.5493], ["N", 0.6667, 0.8333, 0.5493], ["N", 0.5, 0.0, 0.5493], ["N", 0.6667, 0.3333, 0.5493], ["N", 0.8333, 0.6667, 0.5493], ["N", 0.8333, 0.1667, 0.5493], ["Ga", 0.0, 0.5, 0.506], ["Ga", 0.1667, 0.8333, 0.506], ["Ga", 0.0, 0.0, 0.506], ["Ga", 0.1667, 0.3333, 0.506], ["Ga", 0.3333, 0.6667, 0.506], ["Ga", 0.3333, 0.1667, 0.506], ["Ga", 0.5, 0.5, 0.506], ["Ga", 0.6667, 0.8333, 0.506], ["Ga", 0.5, 0.0, 0.506], ["Ga", 0.6667, 0.3333, 0.506], ["Ga", 0.8333, 0.6667, 0.506], ["Ga", 0.8333, 0.1667, 0.506], ["N", 0.1667, 0.6667, 0.4918], ["N", 0.3333, 1.0, 0.4918], ["N", 0.1667, 0.1667, 0.4918], ["N", 0.3333, 0.5, 0.4918], ["N", 0.5, 0.8333, 0.4918], ["N", 0.5, 0.3333, 0.4918], ["N", 0.6667, 0.6667, 0.4918], ["N", 0.8333, 1.0, 0.4918], ["N", 0.6667, 0.1667, 0.4918], ["N", 0.8333, 0.5, 0.4918], ["N", 0.0, 0.8333, 0.4918], ["N", 1.0, 0.3333, 0.4918], ["Ga", 0.1667, 0.6667, 0.4485], ["Ga", 0.3333, 1.0, 0.4485], ["Ga", 0.1667, 0.1667, 0.4485], ["Ga", 0.3333, 0.5, 0.4485], ["Ga", 0.5, 0.8333, 0.4485], ["Ga", 0.5, 0.3333, 0.4485], ["Ga", 0.6667, 0.6667, 0.4485], ["Ga", 0.8333, 1.0, 0.4485], ["Ga", 0.6667, 0.1667, 0.4485], ["Ga", 0.8333, 0.5, 0.4485], ["Ga", 0.0, 0.8333, 0.4485], ["Ga", 1.0, 0.3333, 0.4485], ["N", 0.0, 0.5, 0.4344], ["N", 0.1667, 0.8333, 0.4344], ["N", 0.0, 0.0, 0.4344], ["N", 0.1667, 0.3333, 0.4344], ["N", 0.3333, 0.6667, 0.4344], ["N", 0.3333, 0.1667, 0.4344], ["N", 0.5, 0.5, 0.4344], ["N", 0.6667, 0.8333, 0.4344], ["N", 0.5, 0.0, 0.4344], ["N", 0.6667, 0.3333, 0.4344], ["N", 0.8333, 0.6667, 0.4344], ["N", 0.8333, 0.1667, 0.4344], ["Ga", 0.0, 0.5, 0.3911], ["Ga", 0.1667, 0.8333, 0.3911], ["Ga", 0.0, 0.0, 0.3911], ["Ga", 0.1667, 0.3333, 0.3911], ["Ga", 0.3333, 0.6667, 0.3911], ["Ga", 0.3333, 0.1667, 0.3911], ["Ga", 0.5, 0.5, 0.3911], ["Ga", 0.6667, 0.8333, 0.3911], ["Ga", 0.5, 0.0, 0.3911], ["Ga", 0.6667, 0.3333, 0.3911], ["Ga", 0.8333, 0.6667, 0.3911], ["Ga", 0.8333, 0.1667, 0.3911], ["N", 0.1667, 0.6667, 0.3769], ["N", 0.3333, 1.0, 0.3769], ["N", 0.1667, 0.1667, 0.3769], ["N", 0.3333, 0.5, 0.3769], ["N", 0.5, 0.8333, 0.3769], ["N", 0.5, 0.3333, 0.3769], ["N", 0.6667, 0.6667, 0.3769], ["N", 0.8333, 1.0, 0.3769], ["N", 0.6667, 0.1667, 0.3769], ["N", 0.8333, 0.5, 0.3769], ["N", 0.0, 0.8333, 0.3769], ["N", 1.0, 0.3333, 0.3769], ["H", 0.3333, 1.0, 0.3543], ["H", 0.1667, 0.1667, 0.3543], ["H", 0.3333, 0.5, 0.3543], ["H", 0.5, 0.8333, 0.3543], ["H", 0.6667, 0.6667, 0.3543], ["H", 0.6667, 0.1667, 0.3543], ["H", 0.8333, 0.5, 0.3543], ["H", 0.0, 0.8333, 0.3543], ["H", 1.0, 0.3333, 0.3543], ["Ga", 0.9953, 0.4917, 0.9997], ["Ga", 0.1642, 0.827, 0.9991], ["Ga", 0.0233, 0.0068, 0.9989], ["Ga", 0.1608, 0.3296, 0.0023], ["Ga", 0.3308, 0.6582, 0.9984], ["Ga", 0.3069, 0.1469, 0.9999], ["Ga", 0.4936, 0.4895, 0.0011], ["Ga", 0.6672, 0.8314, 0.0079], ["Ga", 0.4876, 0.9976, 0.9988], ["Ga", 0.6546, 0.3191, 0.9984], ["Ga", 0.8335, 0.6619, 0.0005], ["Ga", 0.8282, 0.1584, 0.9997], ["N", 0.1646, 0.659, 0.0137], ["N", 0.3246, 0.9912, 0.0155], ["N", 0.163, 0.1709, 0.0182], ["N", 0.3314, 0.4967, 0.0149], ["N", 0.4974, 0.8314, 0.0124], ["N", 0.4873, 0.3179, 0.0129], ["N", 0.664, 0.6611, 0.0143], ["N", 0.8411, 0.9953, 0.0129], ["N", 0.6604, 0.1567, 0.014], ["N", 0.825, 0.4904, 0.0132], ["N", 0.9977, 0.8282, 0.0142], ["N", 0.9911, 0.3259, 0.0149], ["Ga", 0.1662, 0.6658, 0.0569], ["Ga", 0.3321, 0.9991, 0.0578], ["Ga", 0.1669, 0.1673, 0.0594], ["Ga", 0.3328, 0.4997, 0.0577], ["Ga", 0.4971, 0.8333, 0.0576], ["Ga", 0.4979, 0.33, 0.0568], ["Ga", 0.6667, 0.6643, 0.0585], ["Ga", 0.8375, 0.0021, 0.0577], ["Ga", 0.6658, 0.1656, 0.057], ["Ga", 0.8325, 0.4981, 0.0569], ["Ga", 0.0005, 0.8333, 0.0572], ["Ga", 0.9992, 0.3329, 0.0577], ["N", 0.0, 0.5, 0.0716], ["N", 0.1667, 0.8333, 0.0716], ["N", 0.0, 0.0, 0.0716], ["N", 0.1667, 0.3333, 0.0716], ["N", 0.3333, 0.6667, 0.0716], ["N", 0.3333, 0.1667, 0.0716], ["N", 0.5, 0.5, 0.0716], ["N", 0.6667, 0.8333, 0.0716], ["N", 0.5, 0.0, 0.0716], ["N", 0.6667, 0.3333, 0.0716], ["N", 0.8333, 0.6667, 0.0716], ["N", 0.8333, 0.1667, 0.0716], ["Ga", 0.0, 0.5, 0.115], ["Ga", 0.1667, 0.8333, 0.115], ["Ga", 0.0, 0.0, 0.115], ["Ga", 0.1667, 0.3333, 0.115], ["Ga", 0.3333, 0.6667, 0.115], ["Ga", 0.3333, 0.1667, 0.115], ["Ga", 0.5, 0.5, 0.115], ["Ga", 0.6667, 0.8333, 0.115], ["Ga", 0.5, 0.0, 0.115], ["Ga", 0.6667, 0.3333, 0.115], ["Ga", 0.8333, 0.6667, 0.115], ["Ga", 0.8333, 0.1667, 0.115], ["N", 0.1667, 0.6667, 0.1291], ["N", 0.3333, 1.0, 0.1291], ["N", 0.1667, 0.1667, 0.1291], ["N", 0.3333, 0.5, 0.1291], ["N", 0.5, 0.8333, 0.1291], ["N", 0.5, 0.3333, 0.1291], ["N", 0.6667, 0.6667, 0.1291], ["N", 0.8333, 1.0, 0.1291], ["N", 0.6667, 0.1667, 0.1291], ["N", 0.8333, 0.5, 0.1291], ["N", 0.0, 0.8333, 0.1291], ["N", 1.0, 0.3333, 0.1291], ["Ga", 0.1667, 0.6667, 0.1724], ["Ga", 0.3333, 1.0, 0.1724], ["Ga", 0.1667, 0.1667, 0.1724], ["Ga", 0.3333, 0.5, 0.1724], ["Ga", 0.5, 0.8333, 0.1724], ["Ga", 0.5, 0.3333, 0.1724], ["Ga", 0.6667, 0.6667, 0.1724], ["Ga", 0.8333, 1.0, 0.1724], ["Ga", 0.6667, 0.1667, 0.1724], ["Ga", 0.8333, 0.5, 0.1724], ["Ga", 0.0, 0.8333, 0.1724], ["Ga", 1.0, 0.3333, 0.1724], ["N", 0.0, 0.5, 0.1866], ["N", 0.1667, 0.8333, 0.1866], ["N", 0.0, 0.0, 0.1866], ["N", 0.1667, 0.3333, 0.1866], ["N", 0.3333, 0.6667, 0.1866], ["N", 0.3333, 0.1667, 0.1866], ["N", 0.5, 0.5, 0.1866], ["N", 0.6667, 0.8333, 0.1866], ["N", 0.5, 0.0, 0.1866], ["N", 0.6667, 0.3333, 0.1866], ["N", 0.8333, 0.6667, 0.1866], ["N", 0.8333, 0.1667, 0.1866], ["Ga", 0.0, 0.5, 0.2299], ["Ga", 0.1667, 0.8333, 0.2299], ["Ga", 0.0, 0.0, 0.2299], ["Ga", 0.1667, 0.3333, 0.2299], ["Ga", 0.3333, 0.6667, 0.2299], ["Ga", 0.3333, 0.1667, 0.2299], ["Ga", 0.5, 0.5, 0.2299], ["Ga", 0.6667, 0.8333, 0.2299], ["Ga", 0.5, 0.0, 0.2299], ["Ga", 0.6667, 0.3333, 0.2299], ["Ga", 0.8333, 0.6667, 0.2299], ["Ga", 0.8333, 0.1667, 0.2299], ["N", 0.1667, 0.6667, 0.2441], ["N", 0.3333, 1.0, 0.2441], ["N", 0.1667, 0.1667, 0.2441], ["N", 0.3333, 0.5, 0.2441], ["N", 0.5, 0.8333, 0.2441], ["N", 0.5, 0.3333, 0.2441], ["N", 0.6667, 0.6667, 0.2441], ["N", 0.8333, 1.0, 0.2441], ["N", 0.6667, 0.1667, 0.2441], ["N", 0.8333, 0.5, 0.2441], ["N", 0.0, 0.8333, 0.2441], ["N", 1.0, 0.3333, 0.2441], ["H", 0.3333, 1.0, 0.2667], ["H", 0.1667, 0.1667, 0.2667], ["H", 0.3333, 0.5, 0.2667], ["H", 0.5, 0.8333, 0.2667], ["H", 0.6667, 0.6667, 0.2667], ["H", 0.6667, 0.1667, 0.2667], ["H", 0.8333, 0.5, 0.2667], ["H", 0.0, 0.8333, 0.2667], ["H", 1.0, 0.3333, 0.2667], ["O", 0.1507, 0.3158, 0.9622], ["Lu", 0.5055, 0.911, 0.6854], ["Lu", 0.1684, 0.4224, 0.7473], ["O", 0.0013, 0.1267, 0.9009], ["Lu", 0.1463, 0.2242, 0.6866], ["O", 0.3129, 0.4181, 0.7166], ["Lu", 0.3208, 0.45, 0.935], ["N", 0.6437, 0.8449, 0.666], ["O", 0.0785, 0.0273, 0.713], ["O", 0.0065, 0.9337, 0.7795], ["O", 0.2923, 0.0083, 0.7732], ["O", 0.5217, 0.7999, 0.8344], ["O", 0.1514, 0.6954, 0.782], ["Lu", 0.1236, 0.8755, 0.6952], ["Lu", 0.6764, 0.4219, 0.8078], ["O", 0.5944, 0.1837, 0.8249], ["O", 0.3196, 0.9226, 0.7144], ["O", 0.1447, 0.7862, 0.9591], ["Lu", 0.6327, 0.0942, 0.9335], ["O", 0.3502, 0.6967, 0.6609], ["O", 0.6211, 0.9167, 0.9056], ["Lu", 0.3742, 0.108, 0.8162], ["N", 0.0724, 0.2028, 0.8318], ["Lu", 0.2915, 0.3805, 0.8186], ["O", 0.5134, 0.134, 0.8992], ["N", 0.5253, 0.4755, 0.6661], ["O", 0.4041, 0.2188, 0.7223], ["O", 0.6923, 0.3774, 0.6614], ["Lu", 0.8356, 0.903, 0.6864], ["Lu", 0.6095, 0.9997, 0.8138], ["O", 0.5395, 0.2754, 0.7746], ["O", 0.5286, 0.5014, 0.7942], ["Lu", 0.9183, 0.997, 0.8145], ["O", 0.2482, 0.2956, 0.7716], ["O", 0.4985, 0.9154, 0.7705], ["O", 0.9863, 0.6237, 0.9051], ["O", 0.9781, 0.0693, 0.6591], ["Lu", 0.2237, 0.8735, 0.8681], ["O", 0.135, 0.7604, 0.6602], ["Lu", 0.6659, 0.6539, 0.9335], ["O", 0.8162, 0.2884, 0.909], ["N", 0.5425, 0.0973, 0.6619], ["Lu", 0.14, 0.5745, 0.6765], ["O", 0.8566, 0.7363, 0.6642], ["O", 0.6911, 0.5151, 0.9056], ["O", 0.4514, 0.0117, 0.9592], ["O", 0.6451, 0.2961, 0.9579], ["O", 0.7601, 0.0829, 0.8511], ["O", 0.2662, 0.1349, 0.6603], ["Lu", 0.6222, 0.6738, 0.8246], ["O", 0.7854, 0.4136, 0.717], ["Lu", 0.7747, 0.27, 0.6842], ["Lu", 0.6939, 0.2199, 0.8683], ["Lu", 0.8321, 0.1291, 0.7452], ["O", 0.9664, 0.3644, 0.7697], ["Lu", 0.1785, 0.091, 0.7543], ["O", 0.8471, 0.8125, 0.9086], ["Lu", 0.7372, 0.5548, 0.6909], ["O", 0.812, 0.1284, 0.9596], ["O", 0.2677, 0.7225, 0.8875], ["O", 0.0052, 0.2513, 0.7171], ["O", 0.149, 0.9793, 0.8378], ["O", 0.1969, 0.408, 0.6608], ["Lu", 0.3589, 0.1256, 0.931], ["O", 0.6278, 0.6115, 0.7291], ["O", 0.8154, 0.0992, 0.7922], ["O", 0.9912, 0.4719, 0.9586], ["Lu", 0.8332, 0.759, 0.7562], ["Lu", 0.4662, 0.4066, 0.7509], ["Lu", 0.9404, 0.5344, 0.7504], ["Lu", 0.9534, 0.3011, 0.8164], ["Lu", 0.1716, 0.1479, 0.8699], ["O", 0.6808, 0.5342, 0.8471], ["O", 0.3491, 0.6132, 0.7728], ["Lu", 0.9871, 0.2677, 0.9313], ["O", 0.3521, 0.9056, 0.8299], ["N", 0.3698, 0.2676, 0.8434], ["Lu", 0.0599, 0.5223, 0.8704], ["O", 0.0434, 0.7002, 0.8488], ["O", 0.6595, 0.1063, 0.7198], ["Lu", 0.3064, 0.6944, 0.8127], ["O", 0.3336, 0.2868, 0.9082], ["O", 0.7756, 0.9172, 0.7319], ["N", 0.8526, 0.6096, 0.7853], ["O", 0.8384, 0.667, 0.9594], ["Lu", 0.2941, 0.7708, 0.7462], ["O", 0.4247, 0.5495, 0.8498], ["O", 0.1568, 0.4975, 0.8295], ["Lu", 0.8549, 0.6717, 0.8745], ["Lu", 0.8151, 0.4602, 0.9344], ["Lu", 0.5669, 0.7669, 0.7541], ["Lu", 0.4625, 0.7389, 0.8807], ["Lu", 0.4854, 0.1039, 0.7456], ["O", 0.9515, 0.7192, 0.7221], ["Lu", 0.4686, 0.2468, 0.6768], ["O", 0.8215, 0.8354, 0.8486], ["O", 0.3302, 0.637, 0.9579], ["O", 0.9513, 0.4276, 0.6583], ["Lu", 0.4935, 0.4286, 0.8766], ["Lu", 0.8136, 0.9696, 0.8844], ["O", 0.5041, 0.4999, 0.961], ["Lu", 0.4382, 0.5875, 0.6864], ["O", 0.4386, 0.7434, 0.718], ["O", 0.4908, 0.5964, 0.9056], ["N", 0.1696, 0.0497, 0.9665], ["O", 0.1878, 0.9808, 0.903], ["Lu", 0.0337, 0.8702, 0.9378], ["O", 0.1441, 0.4554, 0.9077], ["O", 0.7165, 0.8146, 0.7889], ["Lu", 0.0559, 0.7871, 0.8053], ["O", 0.866, 0.3924, 0.846], ["O", 0.1332, 0.5809, 0.7236], ["Lu", 0.1684, 0.6414, 0.9338]]}, "structure_after_r2scan": {"lattice_angstrom": [[9.567, 5.524, 0.0], [-9.567, 5.524, 0.0], [0.0, 0.0, 45.183]], "sites_fractional": [["Ga", 0.9925, 0.4956, 0.6192], ["Ga", 0.1677, 0.8256, 0.6214], ["Ga", 0.0033, 0.0171, 0.621], ["Ga", 0.1753, 0.3501, 0.6203], ["Ga", 0.3451, 0.6763, 0.6201], ["Ga", 0.3214, 0.1612, 0.6189], ["Ga", 0.5099, 0.4997, 0.6249], ["Ga", 0.6626, 0.8376, 0.6252], ["Ga", 0.508, 0.0216, 0.6229], ["Ga", 0.6731, 0.3447, 0.6196], ["Ga", 0.8406, 0.6868, 0.6225], ["Ga", 0.8374, 0.1674, 0.6118], ["N", 0.1673, 0.6596, 0.6064], ["N", 0.3306, 0.9978, 0.6071], ["N", 0.1664, 0.1788, 0.6055], ["N", 0.3478, 0.5099, 0.6069], ["N", 0.5049, 0.849, 0.6074], ["N", 0.4979, 0.3286, 0.6072], ["N", 0.669, 0.6734, 0.6082], ["N", 0.8296, 0.9969, 0.6057], ["N", 0.6768, 0.1806, 0.605], ["N", 0.8371, 0.5159, 0.6066], ["N", 0.0097, 0.8481, 0.6081], ["N", 0.0035, 0.336, 0.6047], ["Ga", 0.1675, 0.6659, 0.5635], ["Ga", 0.333, 0.999, 0.5639], ["Ga", 0.1663, 0.1682, 0.563], ["Ga", 0.3367, 0.5019, 0.564], ["Ga", 0.5017, 0.8359, 0.5644], ["Ga", 0.4993, 0.3336, 0.5639], ["Ga", 0.6664, 0.6673, 0.565], ["Ga", 0.8319, 0.9963, 0.5627], ["Ga", 0.6656, 0.1678, 0.5622], ["Ga", 0.8338, 0.503, 0.5635], ["Ga", 0.0013, 0.835, 0.5643], ["Ga", 0.0025, 0.3352, 0.5619], ["N", 0.0, 0.5, 0.5493], ["N", 0.1667, 0.8333, 0.5493], ["N", 0.0, 0.0, 0.5493], ["N", 0.1667, 0.3333, 0.5493], ["N", 0.3333, 0.6667, 0.5493], ["N", 0.3333, 0.1667, 0.5493], ["N", 0.5, 0.5, 0.5493], ["N", 0.6667, 0.8333, 0.5493], ["N", 0.5, 0.0, 0.5493], ["N", 0.6667, 0.3333, 0.5493], ["N", 0.8333, 0.6667, 0.5493], ["N", 0.8333, 0.1667, 0.5493], ["Ga", 0.0, 0.5, 0.506], ["Ga", 0.1667, 0.8333, 0.506], ["Ga", 0.0, 0.0, 0.506], ["Ga", 0.1667, 0.3333, 0.506], ["Ga", 0.3333, 0.6667, 0.506], ["Ga", 0.3333, 0.1667, 0.506], ["Ga", 0.5, 0.5, 0.506], ["Ga", 0.6667, 0.8333, 0.506], ["Ga", 0.5, 0.0, 0.506], ["Ga", 0.6667, 0.3333, 0.506], ["Ga", 0.8333, 0.6667, 0.506], ["Ga", 0.8333, 0.1667, 0.506], ["N", 0.1667, 0.6667, 0.4918], ["N", 0.3333, 1.0, 0.4918], ["N", 0.1667, 0.1667, 0.4918], ["N", 0.3333, 0.5, 0.4918], ["N", 0.5, 0.8333, 0.4918], ["N", 0.5, 0.3333, 0.4918], ["N", 0.6667, 0.6667, 0.4918], ["N", 0.8333, 1.0, 0.4918], ["N", 0.6667, 0.1667, 0.4918], ["N", 0.8333, 0.5, 0.4918], ["N", 0.0, 0.8333, 0.4918], ["N", 1.0, 0.3333, 0.4918], ["Ga", 0.1667, 0.6667, 0.4485], ["Ga", 0.3333, 1.0, 0.4485], ["Ga", 0.1667, 0.1667, 0.4485], ["Ga", 0.3333, 0.5, 0.4485], ["Ga", 0.5, 0.8333, 0.4485], ["Ga", 0.5, 0.3333, 0.4485], ["Ga", 0.6667, 0.6667, 0.4485], ["Ga", 0.8333, 1.0, 0.4485], ["Ga", 0.6667, 0.1667, 0.4485], ["Ga", 0.8333, 0.5, 0.4485], ["Ga", 0.0, 0.8333, 0.4485], ["Ga", 1.0, 0.3333, 0.4485], ["N", 0.0, 0.5, 0.4344], ["N", 0.1667, 0.8333, 0.4344], ["N", 0.0, 0.0, 0.4344], ["N", 0.1667, 0.3333, 0.4344], ["N", 0.3333, 0.6667, 0.4344], ["N", 0.3333, 0.1667, 0.4344], ["N", 0.5, 0.5, 0.4344], ["N", 0.6667, 0.8333, 0.4344], ["N", 0.5, 0.0, 0.4344], ["N", 0.6667, 0.3333, 0.4344], ["N", 0.8333, 0.6667, 0.4344], ["N", 0.8333, 0.1667, 0.4344], ["Ga", 0.0, 0.5, 0.3911], ["Ga", 0.1667, 0.8333, 0.3911], ["Ga", 0.0, 0.0, 0.3911], ["Ga", 0.1667, 0.3333, 0.3911], ["Ga", 0.3333, 0.6667, 0.3911], ["Ga", 0.3333, 0.1667, 0.3911], ["Ga", 0.5, 0.5, 0.3911], ["Ga", 0.6667, 0.8333, 0.3911], ["Ga", 0.5, 0.0, 0.3911], ["Ga", 0.6667, 0.3333, 0.3911], ["Ga", 0.8333, 0.6667, 0.3911], ["Ga", 0.8333, 0.1667, 0.3911], ["N", 0.1667, 0.6667, 0.3769], ["N", 0.3333, 1.0, 0.3769], ["N", 0.1667, 0.1667, 0.3769], ["N", 0.3333, 0.5, 0.3769], ["N", 0.5, 0.8333, 0.3769], ["N", 0.5, 0.3333, 0.3769], ["N", 0.6667, 0.6667, 0.3769], ["N", 0.8333, 1.0, 0.3769], ["N", 0.6667, 0.1667, 0.3769], ["N", 0.8333, 0.5, 0.3769], ["N", 0.0, 0.8333, 0.3769], ["N", 1.0, 0.3333, 0.3769], ["H", 0.3333, 1.0, 0.3543], ["H", 0.1667, 0.1667, 0.3543], ["H", 0.3333, 0.5, 0.3543], ["H", 0.5, 0.8333, 0.3543], ["H", 0.6667, 0.6667, 0.3543], ["H", 0.6667, 0.1667, 0.3543], ["H", 0.8333, 0.5, 0.3543], ["H", 0.0, 0.8333, 0.3543], ["H", 1.0, 0.3333, 0.3543], ["Ga", 0.9961, 0.4919, 0.9998], ["Ga", 0.166, 0.8277, 0.9991], ["Ga", 0.0252, 0.0073, 0.999], ["Ga", 0.1619, 0.3297, 0.0022], ["Ga", 0.3317, 0.6583, 0.9986], ["Ga", 0.3086, 0.148, 0.0], ["Ga", 0.4959, 0.4919, 0.0009], ["Ga", 0.6683, 0.8321, 0.008], ["Ga", 0.4901, 0.9979, 0.9988], ["Ga", 0.654, 0.3189, 0.9981], ["Ga", 0.8341, 0.6629, 0.0003], ["Ga", 0.8291, 0.1588, 0.9998], ["N", 0.1653, 0.6592, 0.0138], ["N", 0.3271, 0.9921, 0.0154], ["N", 0.1643, 0.1711, 0.0183], ["N", 0.3325, 0.4966, 0.015], ["N", 0.4982, 0.8313, 0.0128], ["N", 0.4884, 0.3196, 0.013], ["N", 0.6656, 0.6621, 0.0146], ["N", 0.8421, 0.9961, 0.0132], ["N", 0.6619, 0.158, 0.014], ["N", 0.8255, 0.4908, 0.0129], ["N", 0.9995, 0.8288, 0.0142], ["N", 0.9925, 0.3263, 0.0149], ["Ga", 0.1663, 0.6658, 0.0568], ["Ga", 0.3322, 0.9991, 0.0576], ["Ga", 0.1669, 0.1675, 0.0594], ["Ga", 0.3329, 0.4996, 0.0575], ["Ga", 0.4971, 0.8333, 0.0575], ["Ga", 0.4979, 0.3302, 0.0566], ["Ga", 0.6668, 0.6643, 0.0583], ["Ga", 0.8378, 0.0023, 0.0575], ["Ga", 0.6659, 0.1659, 0.0569], ["Ga", 0.8323, 0.498, 0.0566], ["Ga", 0.0006, 0.8334, 0.0571], ["Ga", 0.9993, 0.3329, 0.0575], ["N", 0.0, 0.5, 0.0716], ["N", 0.1667, 0.8333, 0.0716], ["N", 0.0, 0.0, 0.0716], ["N", 0.1667, 0.3333, 0.0716], ["N", 0.3333, 0.6667, 0.0716], ["N", 0.3333, 0.1667, 0.0716], ["N", 0.5, 0.5, 0.0716], ["N", 0.6667, 0.8333, 0.0716], ["N", 0.5, 0.0, 0.0716], ["N", 0.6667, 0.3333, 0.0716], ["N", 0.8333, 0.6667, 0.0716], ["N", 0.8333, 0.1667, 0.0716], ["Ga", 0.0, 0.5, 0.115], ["Ga", 0.1667, 0.8333, 0.115], ["Ga", 0.0, 0.0, 0.115], ["Ga", 0.1667, 0.3333, 0.115], ["Ga", 0.3333, 0.6667, 0.115], ["Ga", 0.3333, 0.1667, 0.115], ["Ga", 0.5, 0.5, 0.115], ["Ga", 0.6667, 0.8333, 0.115], ["Ga", 0.5, 0.0, 0.115], ["Ga", 0.6667, 0.3333, 0.115], ["Ga", 0.8333, 0.6667, 0.115], ["Ga", 0.8333, 0.1667, 0.115], ["N", 0.1667, 0.6667, 0.1291], ["N", 0.3333, 1.0, 0.1291], ["N", 0.1667, 0.1667, 0.1291], ["N", 0.3333, 0.5, 0.1291], ["N", 0.5, 0.8333, 0.1291], ["N", 0.5, 0.3333, 0.1291], ["N", 0.6667, 0.6667, 0.1291], ["N", 0.8333, 1.0, 0.1291], ["N", 0.6667, 0.1667, 0.1291], ["N", 0.8333, 0.5, 0.1291], ["N", 0.0, 0.8333, 0.1291], ["N", 1.0, 0.3333, 0.1291], ["Ga", 0.1667, 0.6667, 0.1724], ["Ga", 0.3333, 1.0, 0.1724], ["Ga", 0.1667, 0.1667, 0.1724], ["Ga", 0.3333, 0.5, 0.1724], ["Ga", 0.5, 0.8333, 0.1724], ["Ga", 0.5, 0.3333, 0.1724], ["Ga", 0.6667, 0.6667, 0.1724], ["Ga", 0.8333, 1.0, 0.1724], ["Ga", 0.6667, 0.1667, 0.1724], ["Ga", 0.8333, 0.5, 0.1724], ["Ga", 0.0, 0.8333, 0.1724], ["Ga", 1.0, 0.3333, 0.1724], ["N", 0.0, 0.5, 0.1866], ["N", 0.1667, 0.8333, 0.1866], ["N", 0.0, 0.0, 0.1866], ["N", 0.1667, 0.3333, 0.1866], ["N", 0.3333, 0.6667, 0.1866], ["N", 0.3333, 0.1667, 0.1866], ["N", 0.5, 0.5, 0.1866], ["N", 0.6667, 0.8333, 0.1866], ["N", 0.5, 0.0, 0.1866], ["N", 0.6667, 0.3333, 0.1866], ["N", 0.8333, 0.6667, 0.1866], ["N", 0.8333, 0.1667, 0.1866], ["Ga", 0.0, 0.5, 0.2299], ["Ga", 0.1667, 0.8333, 0.2299], ["Ga", 0.0, 0.0, 0.2299], ["Ga", 0.1667, 0.3333, 0.2299], ["Ga", 0.3333, 0.6667, 0.2299], ["Ga", 0.3333, 0.1667, 0.2299], ["Ga", 0.5, 0.5, 0.2299], ["Ga", 0.6667, 0.8333, 0.2299], ["Ga", 0.5, 0.0, 0.2299], ["Ga", 0.6667, 0.3333, 0.2299], ["Ga", 0.8333, 0.6667, 0.2299], ["Ga", 0.8333, 0.1667, 0.2299], ["N", 0.1667, 0.6667, 0.2441], ["N", 0.3333, 1.0, 0.2441], ["N", 0.1667, 0.1667, 0.2441], ["N", 0.3333, 0.5, 0.2441], ["N", 0.5, 0.8333, 0.2441], ["N", 0.5, 0.3333, 0.2441], ["N", 0.6667, 0.6667, 0.2441], ["N", 0.8333, 1.0, 0.2441], ["N", 0.6667, 0.1667, 0.2441], ["N", 0.8333, 0.5, 0.2441], ["N", 0.0, 0.8333, 0.2441], ["N", 1.0, 0.3333, 0.2441], ["H", 0.3333, 1.0, 0.2667], ["H", 0.1667, 0.1667, 0.2667], ["H", 0.3333, 0.5, 0.2667], ["H", 0.5, 0.8333, 0.2667], ["H", 0.6667, 0.6667, 0.2667], ["H", 0.6667, 0.1667, 0.2667], ["H", 0.8333, 0.5, 0.2667], ["H", 0.0, 0.8333, 0.2667], ["H", 1.0, 0.3333, 0.2667], ["O", 0.1513, 0.3147, 0.9622], ["Lu", 0.5202, 0.9197, 0.6864], ["Lu", 0.1832, 0.4256, 0.7482], ["O", 0.0026, 0.1256, 0.9016], ["Lu", 0.1631, 0.2301, 0.6871], ["O", 0.3255, 0.4315, 0.7157], ["Lu", 0.3232, 0.4496, 0.9351], ["N", 0.6552, 0.8465, 0.6669], ["O", 0.0885, 0.023, 0.7115], ["O", 0.0271, 0.9337, 0.7785], ["O", 0.3275, 0.0446, 0.7747], ["O", 0.5415, 0.8052, 0.834], ["O", 0.1783, 0.7141, 0.7851], ["Lu", 0.1326, 0.8686, 0.696], ["Lu", 0.6918, 0.4256, 0.8062], ["O", 0.6016, 0.1962, 0.8231], ["O", 0.3281, 0.9265, 0.7162], ["O", 0.1442, 0.7841, 0.9593], ["Lu", 0.634, 0.0817, 0.9322], ["O", 0.3619, 0.6909, 0.6615], ["O", 0.6326, 0.9046, 0.9073], ["Lu", 0.374, 0.1035, 0.8196], ["N", 0.0734, 0.1961, 0.8323], ["Lu", 0.2934, 0.375, 0.8189], ["O", 0.5106, 0.1201, 0.8985], ["N", 0.5343, 0.4772, 0.6657], ["O", 0.4053, 0.2203, 0.7222], ["O", 0.6979, 0.3762, 0.6603], ["Lu", 0.8519, 0.9087, 0.6868], ["Lu", 0.6124, 0.0057, 0.8153], ["O", 0.6042, 0.3157, 0.7655], ["O", 0.5374, 0.492, 0.7946], ["Lu", 0.9304, 0.9927, 0.8128], ["O", 0.2628, 0.3005, 0.7713], ["O", 0.5195, 0.9321, 0.77], ["O", 0.9869, 0.6167, 0.9056], ["O", 0.9851, 0.0765, 0.659], ["Lu", 0.2372, 0.8754, 0.8698], ["O", 0.1511, 0.7612, 0.6603], ["Lu", 0.6698, 0.6629, 0.9324], ["O", 0.8104, 0.2834, 0.9099], ["N", 0.5455, 0.0971, 0.6616], ["Lu", 0.1544, 0.5694, 0.6781], ["O", 0.8677, 0.7393, 0.6637], ["O", 0.6936, 0.5176, 0.9056], ["O", 0.457, 0.0066, 0.959], ["O", 0.6359, 0.2942, 0.9576], ["O", 0.7565, 0.0898, 0.8531], ["O", 0.2773, 0.1449, 0.6594], ["Lu", 0.6314, 0.6711, 0.8239], ["O", 0.8006, 0.4143, 0.7147], ["Lu", 0.7834, 0.2714, 0.6823], ["Lu", 0.6953, 0.2298, 0.8683], ["Lu", 0.8451, 0.1369, 0.7458], ["O", 0.9745, 0.3611, 0.7699], ["Lu", 0.1956, 0.098, 0.7529], ["O", 0.8557, 0.8147, 0.9076], ["Lu", 0.7517, 0.5565, 0.69], ["O", 0.8111, 0.1255, 0.9599], ["O", 0.2747, 0.7186, 0.8881], ["O", 0.0264, 0.2495, 0.7196], ["O", 0.1584, 0.9758, 0.839], ["O", 0.1859, 0.3967, 0.6599], ["Lu", 0.3673, 0.1279, 0.9314], ["O", 0.6412, 0.6173, 0.7269], ["O", 0.8205, 0.0935, 0.7928], ["O", 0.9891, 0.4696, 0.9589], ["Lu", 0.8502, 0.7609, 0.7552], ["Lu", 0.4848, 0.4154, 0.7503], ["Lu", 0.9442, 0.5258, 0.7494], ["Lu", 0.9558, 0.2956, 0.8174], ["Lu", 0.1742, 0.1444, 0.8709], ["O", 0.6888, 0.5328, 0.8471], ["O", 0.3678, 0.6224, 0.7739], ["Lu", 0.9864, 0.2666, 0.9315], ["O", 0.3762, 0.9128, 0.8331], ["N", 0.3696, 0.2666, 0.8451], ["Lu", 0.0669, 0.5211, 0.8705], ["O", 0.0549, 0.7003, 0.8503], ["O", 0.6743, 0.1085, 0.718], ["Lu", 0.3195, 0.6894, 0.8146], ["O", 0.3413, 0.2879, 0.9091], ["O", 0.7933, 0.9255, 0.7325], ["N", 0.8694, 0.6125, 0.7845], ["O", 0.8384, 0.6713, 0.9594], ["Lu", 0.3084, 0.7755, 0.7475], ["O", 0.4288, 0.5536, 0.8483], ["O", 0.1607, 0.492, 0.8293], ["Lu", 0.8624, 0.6706, 0.8748], ["Lu", 0.8118, 0.4576, 0.9348], ["Lu", 0.5871, 0.7863, 0.7551], ["Lu", 0.4709, 0.7409, 0.88], ["Lu", 0.5068, 0.1181, 0.7456], ["O", 0.9583, 0.7108, 0.7208], ["Lu", 0.4756, 0.249, 0.6769], ["O", 0.8336, 0.836, 0.8476], ["O", 0.3295, 0.6357, 0.9584], ["O", 0.9608, 0.4394, 0.6587], ["Lu", 0.4974, 0.4322, 0.8765], ["Lu", 0.8213, 0.9711, 0.8828], ["O", 0.5101, 0.5102, 0.961], ["Lu", 0.474, 0.6073, 0.6885], ["O", 0.455, 0.7545, 0.7191], ["O", 0.4895, 0.5941, 0.905], ["N", 0.1752, 0.0508, 0.9668], ["O", 0.1933, 0.9807, 0.9039], ["Lu", 0.0378, 0.8735, 0.9381], ["O", 0.1449, 0.4518, 0.9084], ["O", 0.7333, 0.8065, 0.7881], ["Lu", 0.0588, 0.7792, 0.8069], ["O", 0.8742, 0.3955, 0.8464], ["O", 0.1452, 0.5844, 0.7255], ["Lu", 0.1678, 0.6388, 0.9341]]}, "definitions": "The barrier for holes is the channel's valence edge less the insulator's, and that for electrons is the insulator's conduction edge less the channel's. By our own rule, the glass's valence edge passes over one filled level for every 20 anions, which in oxides usually puts it 0.2 to 0.7 eV under the highest, and with nitrogen can put it further. Its conduction edge passes over up to as many empty levels that are spread over fewer than ten atoms.", "run_times": ["r²SCAN and HSE06 on the channel's crystal (4 atoms): 11 s on 16 vCPUs (Intel Xeon).", "melt, quench and vibrations of the glass with PET-MAD, 6 runs (102 atoms): 1,807 to 3,813 s each on 4 vCPUs (AMD EPYC).", "r²SCAN relaxation of the glass in the DFT code, 6 runs (102 atoms): 217 to 695 s each on 16 vCPUs (AMD EPYC).", "levels of the glass in the DFT code, once with HSE06 and twice with dielectric-dependent PBE0, 6 runs (102 atoms): 584 to 1,230 s each on 16 vCPUs (AMD EPYC, Intel Xeon).", "melt and quench of the insulator on the channel with PET-MAD, 10 runs (281 atoms): 1,352 to 1,628 s each on 16 vCPUs (AMD EPYC).", "r²SCAN relaxation of the stack in the DFT code, 10 runs (371 atoms): 505 to 1,163 s each on 16 vCPUs (AMD EPYC, Intel Xeon)."]}